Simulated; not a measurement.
{"formula": "BaCo4InO7", "space_group": "P1", "property": "electric field gradients and quadrupole couplings", "method": {"name": "r²SCAN+U (U = 2.3 eV on Co)", "program": "dft", "known_error": "In our tests on 74 crystals, none a known magnet or with a U, 83 quadrupole couplings lay typically 10% from the measured ones, but small ones can be far off, and in four salts with nearly degenerate d orbitals Fe's Mössbauer splittings were mostly 1.6 to 3 times too large."}, "notes": ["The gradients are for atoms at rest. Vzz is the tensor's principal value of largest size. A coupling is the size of eQVzz/h, for the isotope's tabulated quadrupole moment Q (Stone, IAEA, INDC(NDS)-0833, 2021). A site's number counts its element's sites in the structure's order.", "Spin–orbit coupling is left out, which can move the gradients at and beside In. In our tests it moved some heavy elements' by next to nothing, and Bi's in Bi₂Se₃ by over half.", "The gradients are those of the magnetic state, whose order, uneven filling of the orbitals or slight distortion can give a site a gradient or an asymmetry that the structure's symmetry forbids. Where it makes a site's atoms differ, the largest is given. An NQR line leaves out the hyperfine field of that order, which would split it.", "The remaining notes are on the crystal's structure and ground state.", "In our tests on oxides, the gap in r²SCAN with a U missed measured ones by 0.5 eV on average, and was about as often too wide as too narrow.", "r²SCAN+U can choose the wrong magnetic order, or give one to a crystal that really has none.", "With a U, an order of the d orbitals can distort a crystal far more than it really does."], "caution": "Some of these results are doubtful; see the notes after them.", "structure": {"cell": {"a": 6.215, "b": 6.236, "c": 10.156, "alpha": 90.29, "beta": 90.16, "gamma": 119.88}, "sites": [["Ba", "1a", 0, 0, 0], ["Ba", "1a", 0.3281, 0.6735, 0.5052], ["Co", "1a", 0.0117, 0.498, 0.8145], ["Co", "1a", 0.3216, 0.1593, 0.3152], ["Co", "1a", 0.4831, 0.9994, 0.8149], ["Co", "1a", 0.5051, 0.5236, 0.8196], ["Co", "1a", 0.6574, 0.3375, 0.5647], ["Co", "1a", 0.6698, 0.3347, 0.0654], ["Co", "1a", 0.8175, 0.6835, 0.3151], ["Co", "1a", 0.8534, 0.1817, 0.3157], ["In", "1a", 0.3238, 0.6789, 0.1246], ["In", "1a", 0.9985, 0.9971, 0.6232], ["O", "1a", 0.0056, 0.4437, 0.0039], ["O", "1a", 0.1391, 0.8365, 0.2319], ["O", "1a", 0.154, 0.8232, 0.7419], ["O", "1a", 0.1833, 0.3711, 0.2665], ["O", "1a", 0.1983, 0.3478, 0.7405], ["O", "1a", 0.3219, 0.1103, 0.5026], ["O", "1a", 0.4469, 0.0005, 0.0033], ["O", "1a", 0.541, 0.5504, 0.0022], ["O", "1a", 0.6609, 0.8676, 0.2483], ["O", "1a", 0.664, 0.3473, 0.7592], ["O", "1a", 0.6709, 0.3354, 0.2595], ["O", "1a", 0.6879, 0.8545, 0.7612], ["O", "1a", 0.7731, 0.6719, 0.5034], ["O", "1a", 0.8685, 0.2032, 0.5024]], "relaxed_in": "r²SCAN+U (U = 2.3 eV on Co)", "starting_structure": "a calculated one from the Materials Project"}, "values": {"sites": {"Ba1": {"Vzz_1e21_V_per_m2": -6.83, "asymmetry": 0.55, "isotope": "137Ba", "quadrupole_coupling_size_MHz": 39.0, "highest_NQR_line_MHz": 20.4}, "Ba2": {"Vzz_1e21_V_per_m2": -5.86, "asymmetry": 0.6, "isotope": "137Ba", "quadrupole_coupling_size_MHz": 33.4, "highest_NQR_line_MHz": 17.7}, "Co1": {"Vzz_1e21_V_per_m2": 4.87, "asymmetry": 0.45, "isotope": "59Co", "quadrupole_coupling_size_MHz": 49.5, "highest_NQR_line_MHz": 10.4}, "Co2": {"Vzz_1e21_V_per_m2": -1.13, "asymmetry": 0.86, "isotope": "59Co", "quadrupole_coupling_size_MHz": 11.5, "highest_NQR_line_MHz": 2.26}, "Co3": {"Vzz_1e21_V_per_m2": 1.69, "asymmetry": 0.24, "isotope": "59Co", "quadrupole_coupling_size_MHz": 17.2, "highest_NQR_line_MHz": 3.66}, "Co4": {"Vzz_1e21_V_per_m2": 13.7, "asymmetry": 0.74, "isotope": "59Co", "quadrupole_coupling_size_MHz": 139, "highest_NQR_line_MHz": 28.0}, "Co5": {"Vzz_1e21_V_per_m2": -1.53, "asymmetry": 0.04, "isotope": "59Co", "quadrupole_coupling_size_MHz": 15.5, "highest_NQR_line_MHz": 3.33}, "Co6": {"Vzz_1e21_V_per_m2": -1.66, "asymmetry": 0.94, "isotope": "59Co", "quadrupole_coupling_size_MHz": 16.9, "highest_NQR_line_MHz": 3.28}, "Co7": {"Vzz_1e21_V_per_m2": 5.5, "asymmetry": 0.31, "isotope": "59Co", "quadrupole_coupling_size_MHz": 55.9, "highest_NQR_line_MHz": 11.9}, "Co8": {"Vzz_1e21_V_per_m2": 13.0, "asymmetry": 0.84, "isotope": "59Co", "quadrupole_coupling_size_MHz": 132, "highest_NQR_line_MHz": 26.1}, "In1": {"Vzz_1e21_V_per_m2": -1.7, "asymmetry": 0.61, "Vzz_axis": "at 68° to its shortest bond (to O)", "isotope": "115In", "quadrupole_coupling_size_MHz": 31.8, "highest_NQR_line_MHz": 5.13}, "In2": {"Vzz_1e21_V_per_m2": 3.14, "asymmetry": 0.15, "Vzz_axis": "at 84° to its shortest bond (to O)", "isotope": "115In", "quadrupole_coupling_size_MHz": 58.7, "highest_NQR_line_MHz": 9.77}, "O1": {"Vzz_1e21_V_per_m2": -3.92, "asymmetry": 0.55, "isotope": "17O", "quadrupole_coupling_size_MHz": 2.42, "highest_NQR_line_MHz": 0.69}, "O2": {"Vzz_1e21_V_per_m2": -4.21, "asymmetry": 0.72, "isotope": "17O", "quadrupole_coupling_size_MHz": 2.61, "highest_NQR_line_MHz": 0.722}, "O3": {"Vzz_1e21_V_per_m2": -4.22, "asymmetry": 0.72, "isotope": "17O", "quadrupole_coupling_size_MHz": 2.61, "highest_NQR_line_MHz": 0.724}, "O4": {"Vzz_1e21_V_per_m2": -4.21, "asymmetry": 0.48, "isotope": "17O", "quadrupole_coupling_size_MHz": 2.6, "highest_NQR_line_MHz": 0.75}, "O5": {"Vzz_1e21_V_per_m2": -4.85, "asymmetry": 0.43, "isotope": "17O", "quadrupole_coupling_size_MHz": 3.0, "highest_NQR_line_MHz": 0.871}, "O6": {"Vzz_1e21_V_per_m2": -4.21, "asymmetry": 0.44, "isotope": "17O", "quadrupole_coupling_size_MHz": 2.6, "highest_NQR_line_MHz": 0.755}, "O7": {"Vzz_1e21_V_per_m2": -4.22, "asymmetry": 0.56, "isotope": "17O", "quadrupole_coupling_size_MHz": 2.61, "highest_NQR_line_MHz": 0.743}, "O8": {"Vzz_1e21_V_per_m2": -4.13, "asymmetry": 0.39, "isotope": "17O", "quadrupole_coupling_size_MHz": 2.56, "highest_NQR_line_MHz": 0.746}, "O9": {"Vzz_1e21_V_per_m2": -4.96, "asymmetry": 0.5, "isotope": "17O", "quadrupole_coupling_size_MHz": 3.07, "highest_NQR_line_MHz": 0.883}, "O10": {"Vzz_1e21_V_per_m2": -2.31, "asymmetry": 0.86, "isotope": "17O", "quadrupole_coupling_size_MHz": 1.43, "highest_NQR_line_MHz": 0.388}, "O11": {"Vzz_1e21_V_per_m2": -2.02, "asymmetry": 0.97, "isotope": "17O", "quadrupole_coupling_size_MHz": 1.25, "highest_NQR_line_MHz": 0.333}, "O12": {"Vzz_1e21_V_per_m2": 3.76, "asymmetry": 0.81, "isotope": "17O", "quadrupole_coupling_size_MHz": 2.33, "highest_NQR_line_MHz": 0.636}, "O13": {"Vzz_1e21_V_per_m2": -3.87, "asymmetry": 0.43, "isotope": "17O", "quadrupole_coupling_size_MHz": 2.39, "highest_NQR_line_MHz": 0.695}, "O14": {"Vzz_1e21_V_per_m2": -3.39, "asymmetry": 0.79, "isotope": "17O", "quadrupole_coupling_size_MHz": 2.1, "highest_NQR_line_MHz": 0.575}}}, "ground_state": {"method": "r²SCAN+U", "program": "dft", "energy_above_hull_meV_per_atom": 17, "magnetic_order": "ferrimagnetic"}, "notes_on_the_results": {"notes": ["By Löwdin's projections, In1's p orbital along the axis of Vzz holds 0.41 electrons, and the two across it 0.41 each on average; In2's p orbital along the axis of Vzz holds 0.41 electrons, and the two across it 0.42 each on average. These counts move charge from anions to cations, so they compare only between sites with like neighbours, and to about 0.03 electron. In our tests an imbalance of under 0.2 electron followed the gradient poorly.", "Where the asymmetry is near 1, Vzz's sign and axis say little.", "The remaining notes are on the crystal's structure and ground state.", "The crystal's relaxation moved far from the starting structure.", "The crystal's relaxation began in space group P6_3mc with 26 atoms in the primitive cell, and didn't keep that symmetry.", "Its opposed Co moments are equal, as in an antiferromagnet, and it counts as ferrimagnetic only because no symmetry relates their sites.", "The electrons with a U may settle in several states, and this is the lowest that a search found in this cell."]}, "run_times": {"this_property": ["r²SCAN+U single point with electric field gradients (26 atoms, 120 k-points, spin-polarised): 2.5 min on 16 vCPUs (AMD EPYC).", "r²SCAN+U single point (26 atoms, 120 k-points, spin-polarised): 3.1 min on 16 vCPUs (AMD EPYC).", "Together these used 89 vCPU-minutes."]}}